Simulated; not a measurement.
{"formula": "TiNiSn", "space_group": "F-43m", "property": "sound speeds, the Debye temperature, and rough estimates of the thermal conductivity", "method": {"name": "Christoffel's equation for sound, starting from the crystal as relaxed in RPBE", "program": "dft", "run_in": "RPBE", "by_quantity": ["Debye temperature, longitudinal speed of sound, transverse speed of sound: RPBE, from the elastic constants"], "in_general": "The elastic constants, from strained cells in the ground state's own method, give the speeds and the Debye temperature. Cahill's model gives the conductivity of a glass, and Slack's formula a rough one for the crystal, with no scattering calculated and the anharmonicity guessed from Poisson's ratio. In our test on 51 measured crystals, with r²SCAN's elastic constants, Slack's was typically off by a factor of 2.6, either way. The ground state's own program gives the stresses. Our own scripts fit the elastic constants to them, and apply the published formulas."}, "values": {"longitudinal_sound_speed_of_a_polycrystal_in_km/s": 5.4, "shear_sound_speed_of_a_polycrystal_in_km/s": 3.06, "Debye_mean_of_the_sound_speeds_in_km/s": 3.4, "highest_sound_speed_in_any_direction_in_km/s": 5.45, "lowest_sound_speed_in_any_direction_in_km/s": 3.01, "acoustic_impedance_of_a_polycrystal_in_MRayl": 37.4, "Debye_temperature_from_the_elastic_constants_in_K": 386, "least_lattice_thermal_conductivity_at_300_K_by_Cahill's_model_in_W/(m_K)": 0.84, "lattice_thermal_conductivity_at_300_K_by_Slack's_formula_in_W/(m_K)": 23.3}, "structure": {"cell": {"a": 6}, "sites": [["Ti", "4a", 0, 0, 0], ["Ni", "4c", 0.25, 0.25, 0.25], ["Sn", "4b", 0.5, 0.5, 0.5]], "relaxed_in": "RPBE", "starting_structure": "a calculated one from the Materials Project"}, "notes_on_the_results": {"notes": ["Sound, from the elastic constants by the DFT code's RPBE: in a polycrystal 5.40 km/s lengthwise and 3.06 in shear, from a bulk modulus of 116 GPa, a shear modulus of 64.7 GPa and a density of 6.93 g/cm³. Its acoustic impedance is 37.4 MRayl.", "The three waves' speeds in km/s are 5.45, 3.01 and 3.01 along a. Over all directions they range from 3.01 to 5.45.", "Debye temperature: 386 K, from a mean speed of 3.40 km/s, which is over the single crystal's directions and weights the slowest waves most.", "Cahill's model gives 0.84 W/(m K) at 300 K for the conductivity that its lattice would have as a glass, which is roughly the least that it could have.", "Slack's formula gives 23 W/(m K) at 300 K, for 3 atoms in the primitive cell and a Grüneisen parameter of 1.57, which is only guessed from Poisson's ratio, 0.26. No scattering of phonons was calculated."]}, "run_times": {"this_calculation": ["RPBE relaxation in a fixed cell for the elastic constants, 2 runs (3 atoms, 17×17×17 k-mesh, 5 steps): 30 s each on 16 vCPUs (AMD EPYC)."]}}